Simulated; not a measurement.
{"formula": "CaMgSi", "space_group": "Pnma", "property": "pair of antisites", "of": {"defect": "Ca and Mg on each other's sites", "charge": 0}, "method": {"name": "r²SCAN supercell, relaxed in a fixed cell", "program": "dft", "known_error": "It wasn't checked against measurement; in our tests larger cells changed it by up to 0.52 eV, and may change it by more where the two atoms aren't neighbours or leave their sites."}, "notes": ["Two nearby atoms of unlike elements, from among Ca, Mg and Si, were exchanged in a supercell of 72 atoms that repeats every 11.1 Å, and all atoms were relaxed in the fixed cell.", "Only the neutral defect was calculated, though in a crystal with a gap a charged one may cost less."], "caution": "The crystal's structure or ground state is in some doubt; see the notes after the results.", "values": {"energy_to_exchange_two_nearby_atoms_eV": 1.31}, "structure": {"cell": {"a": 7.473, "b": 4.426, "c": 8.272}, "sites": [["Ca", "4c", 0.0189, 0.25, 0.1811], ["Mg", "4c", 0.1435, 0.25, 0.5639], ["Si", "4c", 0.271, 0.25, 0.8861]], "relaxed_in": "r²SCAN", "starting_structure": "a measured one from the Crystallography Open Database"}, "ground_state": {"method": "r²SCAN", "program": "dft", "energy_above_hull_meV_per_atom": 0, "magnetic_order": "none"}, "notes_on_the_results": {"notes": ["The cheapest pair that stays exchanged is Ca–Mg (3.29 Å), whose exchange takes 1.31 eV.", "The mean distance to the atoms that were nearest to each site goes from 3.21 to 3.24 Å with Mg on Ca's site (2 Mg, 1 Ca and 5 Si, which end at 2.80 to 3.49 Å) and from 2.78 to 2.89 Å with Ca on Mg's site (4 Si). Those atoms are each site's nearest before the swap, and needn't be so afterwards.", "The crystal's gap in r²SCAN is 0.16 eV, and the swap leaves no level deep in it, and no free electrons or holes.", "A learned potential (PET-OMat) gave DFT its first guesses, and found no other low minimum by pushing the atoms around this pair, leaving aside any in which it goes back. Also relaxed: Ca–Mg (3.46 Å), 0.02 eV higher; Ca–Mg (3.49 Å), 0.05 eV higher; Ca–Mg (3.30 Å), 0.06 eV higher; Ca–Si (4.03 Å), 5.85 eV higher. Ca–Si (3.20 Å), Ca–Si (3.15 Å) and Ca–Si (3.08 Å) don't count, since on relaxing one of the two atoms goes back to its own site. Further pairs were relaxed only with that potential, which puts Mg–Si (2.73 Å), Mg–Si (2.83 Å) and Mg–Si (2.81 Å) higher, though it can misrank them.", "The remaining notes are on the crystal's structure and ground state.", "Learned potentials relaxed some other structures of this formula and put them higher, and DFT didn't calculate them, so one may still be lower.", "In r²SCAN, a gap as narrow as this crystal's is often half the real one, or less."]}, "run_times": {"this_property": ["The learned potential PET-OMat, relaxations of a supercell with an antisite pair, 2 runs (72 atoms): 46 s (1 defect position) and 76 s (10 defect positions) on 16 vCPUs (AMD EPYC).", "r²SCAN relaxation in a fixed cell, 12 runs (72 atoms, 8 k-points): from 32 s (5 steps) to 2.5 min (spin-polarised, 8 steps) on 16 vCPUs (AMD EPYC), summing to 16 min.", "r²SCAN single point, 23 runs (72 atoms): from 33 s (8 k-points, spin-polarised) to 2.7 min (32 k-points, spin-polarised) on 16 vCPUs (AMD EPYC), summing to 31 min.", "r²SCAN single point, 2 runs (12 atoms): 9 s (48 k-points) and 17 s (192 k-points) on 4 vCPUs (AMD EPYC).", "Together these used 13 vCPU-hours.", "Its runs, timed or not, include those on the perfect crystal."]}}